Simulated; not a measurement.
{"formula": "Ta5Si3", "space_group": "I4/mcm", "property": "shifts of the vibrations at Γ with pressure", "method": {"name": "harmonic modes at Γ, from force constants by perturbation theory in r²SCAN, in cells with 2% less and more volume, with the shape and atoms relaxed", "program": "The DFT code, with our own scripts for the modes and their slopes", "known_error": "In our only test on a metal, Sb, the slope was nearly twice the measured one, while in 14 insulators without moments, half of 62 measured slopes, all under 10 cm⁻¹ per GPa, were met within 0.4."}, "notes": ["A Grüneisen parameter is −d ln ν/d ln V, and a slope is that times the frequency over the bulk modulus, both at zero pressure and 0 K.", "In our tests, two codes' Grüneisen parameters differed by up to 0.15 for lines above 170 cm⁻¹, and mostly by up to 0.4 for those from 90 to 150, and none under 90 was compared. For a line near 90 cm⁻¹ that pressure softens fast, they were −5.9 and −4.4.", "The k-points can move a metal's low modes far: in our tests a denser mesh raised one by half in one metal, and made a large imaginary one real in another.", "The values leave out spin–orbit coupling."], "caution": "Some of these results are doubtful; see the notes after them.", "values": {"highest_mode_slope_cm-1_per_GPa": 3.1, "highest_mode_gruneisen_parameter": 1.47, "least_gruneisen_parameter_of_modes_from_50_cm-1": 1.2, "modes": [{"frequency_cm-1": 115, "symmetry": "A1u", "allowed_in": "neither Raman nor infrared", "gruneisen_parameter": 1.5, "slope_cm-1_per_GPa": 0.7, "kinetic_energy_and_motion": "Ta 100%"}, {"frequency_cm-1": 116, "symmetry": "Eg", "allowed_in": "Raman", "gruneisen_parameter": 1.4, "slope_cm-1_per_GPa": 0.7, "kinetic_energy_and_motion": "Ta 96%"}, {"frequency_cm-1": 118, "symmetry": "B1u", "allowed_in": "neither Raman nor infrared", "gruneisen_parameter": 2.3, "slope_cm-1_per_GPa": 1.2, "kinetic_energy_and_motion": "Ta 95%"}, {"frequency_cm-1": 121, "symmetry": "Eu", "allowed_in": "infrared", "gruneisen_parameter": 2.0, "slope_cm-1_per_GPa": 1.1, "kinetic_energy_and_motion": "Ta 97%"}, {"frequency_cm-1": 127, "symmetry": "Eu", "allowed_in": "infrared", "gruneisen_parameter": 1.5, "slope_cm-1_per_GPa": 0.8, "kinetic_energy_and_motion": "Ta 94%"}, {"frequency_cm-1": 127, "symmetry": "B2u", "allowed_in": "neither Raman nor infrared", "gruneisen_parameter": 2.2, "slope_cm-1_per_GPa": 1.2, "kinetic_energy_and_motion": "Ta 100%"}, {"frequency_cm-1": 127, "symmetry": "Eg", "allowed_in": "Raman", "gruneisen_parameter": 2.1, "slope_cm-1_per_GPa": 1.2, "kinetic_energy_and_motion": "Ta 99%"}, {"frequency_cm-1": 129, "symmetry": "A2u", "allowed_in": "infrared", "gruneisen_parameter": 2.0, "slope_cm-1_per_GPa": 1.1, "kinetic_energy_and_motion": "Ta 97%"}, {"frequency_cm-1": 131, "symmetry": "A2g", "allowed_in": "neither Raman nor infrared", "gruneisen_parameter": 1.2, "slope_cm-1_per_GPa": 0.7, "kinetic_energy_and_motion": "Ta 91%"}, {"frequency_cm-1": 136, "symmetry": "B1u", "allowed_in": "neither Raman nor infrared", "gruneisen_parameter": 1.9, "slope_cm-1_per_GPa": 1.2, "kinetic_energy_and_motion": "Ta 98%"}, {"frequency_cm-1": 138, "symmetry": "A1g", "allowed_in": "Raman", "gruneisen_parameter": 2.1, "slope_cm-1_per_GPa": 1.2, "kinetic_energy_and_motion": "Ta 98%"}, {"frequency_cm-1": 141, "symmetry": "B1g", "allowed_in": "Raman", "gruneisen_parameter": 1.8, "slope_cm-1_per_GPa": 1.1, "kinetic_energy_and_motion": "Ta 99%"}, {"frequency_cm-1": 143, "symmetry": "B2g", "allowed_in": "Raman", "gruneisen_parameter": 1.5, "slope_cm-1_per_GPa": 0.9, "kinetic_energy_and_motion": "Ta 99%"}, {"frequency_cm-1": 149, "symmetry": "A2u", "allowed_in": "infrared", "gruneisen_parameter": 1.8, "slope_cm-1_per_GPa": 1.2, "kinetic_energy_and_motion": "Ta 99%"}, {"frequency_cm-1": 151, "symmetry": "A1u", "allowed_in": "neither Raman nor infrared", "gruneisen_parameter": 2.2, "slope_cm-1_per_GPa": 1.5, "kinetic_energy_and_motion": "Ta 100%"}, {"frequency_cm-1": 173, "symmetry": "Eu", "allowed_in": "infrared", "gruneisen_parameter": 1.45, "slope_cm-1_per_GPa": 1.1, "kinetic_energy_and_motion": "Ta 98%"}, {"frequency_cm-1": 173, "symmetry": "B2g", "allowed_in": "Raman", "gruneisen_parameter": 2.24, "slope_cm-1_per_GPa": 1.7, "kinetic_energy_and_motion": "Ta 99%"}, {"frequency_cm-1": 174, "symmetry": "Eg", "allowed_in": "Raman", "gruneisen_parameter": 2.02, "slope_cm-1_per_GPa": 1.5, "kinetic_energy_and_motion": "Ta 98%"}, {"frequency_cm-1": 177, "symmetry": "A1g", "allowed_in": "Raman", "gruneisen_parameter": 2.17, "slope_cm-1_per_GPa": 1.7, "kinetic_energy_and_motion": "Ta 100%"}, {"frequency_cm-1": 185, "symmetry": "Eu", "allowed_in": "infrared", "gruneisen_parameter": 1.48, "slope_cm-1_per_GPa": 1.2, "kinetic_energy_and_motion": "Ta 96%"}, {"frequency_cm-1": 296, "symmetry": "A2u", "allowed_in": "infrared", "gruneisen_parameter": 1.79, "slope_cm-1_per_GPa": 2.3, "kinetic_energy_and_motion": "Si 95%"}, {"frequency_cm-1": 298, "symmetry": "A2g", "allowed_in": "neither Raman nor infrared", "gruneisen_parameter": 1.83, "slope_cm-1_per_GPa": 2.4, "kinetic_energy_and_motion": "Si 92%"}, {"frequency_cm-1": 359, "symmetry": "Eg", "allowed_in": "Raman", "gruneisen_parameter": 1.68, "slope_cm-1_per_GPa": 2.6, "kinetic_energy_and_motion": "Si 97%"}, {"frequency_cm-1": 359, "symmetry": "Eu", "allowed_in": "infrared", "gruneisen_parameter": 1.68, "slope_cm-1_per_GPa": 2.6, "kinetic_energy_and_motion": "Si 93%"}, {"frequency_cm-1": 369, "symmetry": "Eu", "allowed_in": "infrared", "gruneisen_parameter": 1.43, "slope_cm-1_per_GPa": 2.3, "kinetic_energy_and_motion": "Si 94%"}, {"frequency_cm-1": 373, "symmetry": "Eg", "allowed_in": "Raman", "gruneisen_parameter": 1.47, "slope_cm-1_per_GPa": 2.4, "kinetic_energy_and_motion": "Si 96%"}, {"frequency_cm-1": 396, "symmetry": "B1u", "allowed_in": "neither Raman nor infrared", "gruneisen_parameter": 1.41, "slope_cm-1_per_GPa": 2.4, "kinetic_energy_and_motion": "Si 93%"}, {"frequency_cm-1": 402, "symmetry": "A2u", "allowed_in": "infrared", "gruneisen_parameter": 1.36, "slope_cm-1_per_GPa": 2.4, "kinetic_energy_and_motion": "Si 93%"}, {"frequency_cm-1": 409, "symmetry": "B1g", "allowed_in": "Raman", "gruneisen_parameter": 1.44, "slope_cm-1_per_GPa": 2.6, "kinetic_energy_and_motion": "Si 99%"}, {"frequency_cm-1": 426, "symmetry": "A2g", "allowed_in": "neither Raman nor infrared", "gruneisen_parameter": 1.29, "slope_cm-1_per_GPa": 2.4, "kinetic_energy_and_motion": "Si 98%"}, {"frequency_cm-1": 448, "symmetry": "Eu", "allowed_in": "infrared", "gruneisen_parameter": 1.39, "slope_cm-1_per_GPa": 2.7, "kinetic_energy_and_motion": "Si 91%"}, {"frequency_cm-1": 479, "symmetry": "A1g", "allowed_in": "Raman", "gruneisen_parameter": 1.47, "slope_cm-1_per_GPa": 3.1, "kinetic_energy_and_motion": "Si 98%; stretches Si–Si"}, {"frequency_cm-1": 490, "symmetry": "B2g", "allowed_in": "Raman", "gruneisen_parameter": 1.47, "slope_cm-1_per_GPa": 3.1, "kinetic_energy_and_motion": "Si 99%; stretches Si–Si"}], "bulk_modulus_GPa": 230, "percent_change_of_axes_for_1_percent_of_volume": {"a": 0.32, "c": 0.35}}, "structure": {"cell": {"a": 6.528, "c": 11.856}, "sites": [["Ta", "4c", 0, 0, 0], ["Ta", "16l", 0.1651, 0.6651, 0.1498], ["Si", "4a", 0, 0, 0.25], ["Si", "8h", 0.3704, 0.8704, 0]], "relaxed_in": "r²SCAN", "starting_structure": "a measured one from the Crystallography Open Database"}, "ground_state": {"method": "r²SCAN", "program": "dft", "energy_above_hull_meV_per_atom": 0, "magnetic_order": "none"}, "notes_on_the_results": {"notes": ["If it's really a metal, free electrons largely hide the infrared lines.", "A separate calculation of its harmonic spectrum, by frozen waves, found no imaginary mode at its own wavevectors.", "The remaining notes are on the crystal's structure and ground state.", "Learned potentials relaxed some other structures of this formula and put them higher, and DFT didn't calculate them, so one may still be lower."]}, "run_times": {"this_property": ["r²SCAN relaxation in a fixed cell, 5 runs (16 atoms, 432 k-points): from 15 s (1 step) to 32 s (3 steps) on 16 vCPUs (AMD EPYC), summing to 2.0 min.", "r²SCAN DFPT Γ-point phonons with their ground state, 3 runs (16 atoms, 432 k-points): 14 to 16 min each on 16 vCPUs (AMD EPYC), summing to 45 min.", "Together these used 13 vCPU-hours."]}}